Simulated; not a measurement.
{"formula": "La2NpS5", "space_group": "Pnma", "property": "Mössbauer parameters", "of": {"nucleus": "237Np"}, "method": {"name": "r²SCAN", "program": "dft", "known_error": "In our tests its isomer shifts missed 6 measured ones by 6 mm/s on average, of a range of 92."}, "notes": ["The parameters are for atoms at rest. They are calculated with harder PAW data than usual. Velocities are for the γ ray of 59.54 keV. The coupling is eQVzz, for the ground level's tabulated quadrupole moment Q of +3886 mb (Stone, IAEA, INDC(NDS)-0833, 2021).", "The isomer shift is against NpAl₂, from the density at the nucleus by a straight line that is fitted to the measured shifts of 6 sites. So few sites, of which only one is in a metal, make the known error itself unsure. The one of Np(VI) was missed by 16 mm/s when it was left out of the fit. We haven't compared this nucleus's calculated couplings with measured ones.", "Spin–orbit coupling is left out, which can move the gradients at and beside Np. In our tests it moved some heavy elements' by next to nothing, and Bi's in Bi₂Se₃ by over half.", "The gradients are those of the magnetic state, whose order, uneven filling of the orbitals or slight distortion can give a site a gradient or an asymmetry that the structure's symmetry forbids.", "The remaining notes are on the crystal's structure and ground state.", "A partly filled 5f shell has several states in r²SCAN, and a calculation can end in one that is up to 0.1 eV per atom above the lowest, with another gap and another ranking of the magnetic orders.", "The ground state's moments on neptunium are the spins alone, without the orbital moments that spin–orbit coupling brings. The real moments on neptunium, and their order, may be quite different, or they may vanish.", "r²SCAN puts the filled 5f levels of neptunium too high and the empty ones too low, so the real gap may be much wider than r²SCAN's.", "With spin–orbit coupling a gap in r²SCAN is usually too narrow, so it needn't be nearer the real one than the gap without.", "r²SCAN can choose the wrong magnetic order, or give one to a crystal that really has none."], "caution": "The crystal's structure or ground state is in some doubt; see the notes after the results.", "values": {"sites": {"Np": {"isomer_shift_mm_per_s": -2, "quadrupole_coupling_mm_per_s": null}}}, "structure": {"cell": {"a": 11.978, "b": 8.281, "c": 7.602}, "sites": [["La", "8d", 0.1739, 0.0014, 0.0342], ["Np", "4c", 0.0043, 0.25, 0.5559], ["S", "4c", 0.0018, 0.25, 0.9504], ["S", "4c", 0.189, 0.25, 0.3399], ["S", "4c", 0.2884, 0.25, 0.8171], ["S", "8d", 0.0908, 0.5346, 0.6674]], "relaxed_in": "r²SCAN", "starting_structure": "a calculated one from the Alexandria database"}, "ground_state": {"method": "r²SCAN", "program": "dft", "energy_above_hull_meV_per_atom": 0, "magnetic_order": "antiferromagnetic", "kind_of_order_is_decided_in_this_method": false}, "notes_on_the_results": {"notes": ["At Np the calculation gives a quadrupole coupling eQVzz of −20.30 mm/s, from Vzz = −10.4 along b and η = 0.27, with Vzz in 10²¹ V/m².", "No quadrupole coupling is given as a value, since the f shell may be partly filled, and this calculation can't be relied on for which of its orbitals are filled.", "No hyperfine field is given, since at Np it usually comes mostly from the 5f electrons' orbital moment, which needs spin–orbit coupling.", "The remaining notes are on the crystal's structure and ground state.", "The magnetic order is undecided, since the lowest states are too close to rank with confidence.", "The gap depends on the order: in r²SCAN and on the same k-points, another state, with a net moment of 3.0 μB per formula unit, has a gap that is 0.08 eV narrower.", "The ground state's band edges weren't searched for again with spin–orbit coupling, so its gap with that may be too wide."]}, "run_times": {"this_property": ["r²SCAN single point with electric field gradients (32 atoms, 72 k-points, spin-polarised, 800 eV cutoff): 12 min on 16 vCPUs (Intel Xeon)."]}}